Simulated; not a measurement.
{"formula": "Rb2NbCl6", "space_group": "I4/mmm", "property": "effective masses", "method": {"name": "r²SCAN+rVV10 without spin–orbit coupling or phonons, as the bare bands' conductivity masses, averaged over each edge's carriers at 300 K", "program": "The DFT code and BoltzTraP2 26.3.1", "known_error": "We have no test on magnets or on bands as narrow as its holes', whose masses depend strongly on the functional, and whose real carriers often hop as small polarons."}, "notes": ["A carrier's mass is the harmonic mean over directions.", "The distance to the next band is the least at one k-point, among the states within 0.1 eV of the edge.", "The masses are averaged over magnetic domains.", "The moments are held in their order, which a real crystal may have lost at 300 K. Another order, even of nearly the same energy, can halve or double a heavy mass.", "Values are capped at 50 mₑ. A heavier mass is only rough, and the interpolation's noise can make it far too light.", "The remaining notes are on the crystal's structure and ground state.", "Without a U, the gap in r²SCAN+rVV10 of a compound with moments on an open d shell can be several times too narrow.", "r²SCAN+rVV10 can choose the wrong magnetic order, or give one to a crystal that really has none."], "caution": "Some of these results are doubtful; see the notes after them.", "structure": {"cell": {"a": 7.217, "c": 9.487}, "sites": [["Rb", "4d", 0, 0.5, 0.25], ["Nb", "2a", 0, 0, 0], ["Cl", "4e", 0, 0, 0.2507], ["Cl", "8h", 0.2393, 0.2393, 0]], "relaxed_in": "r²SCAN+rVV10", "starting_structure": "a calculated one from the Materials Project"}, "values": {"electron_mass_mₑ": 2.0, "electron_masses_by_direction_mₑ": {"in the ab plane": 2.5, "along c": 1.4}, "electron_density_of_states_mass_mₑ": 3.0, "effective_density_of_conduction_states_at_300_K_per_cm3": 1.3e+20, "distance_to_the_next_conduction_band_of_its_spin_eV": 0.05, "hole_mass_mₑ": 49, "hole_masses_by_direction_mₑ": {"in the ab plane": 38, "along c": "over 50"}, "hole_density_of_states_mass_mₑ": 14, "effective_density_of_valence_states_at_300_K_per_cm3": 1.3e+21, "distance_to_the_next_valence_band_of_its_spin_eV": 2.33}, "ground_state": {"method": "r²SCAN+rVV10", "program": "dft", "energy_above_hull_meV_per_atom": 0, "magnetic_order": "antiferromagnetic"}, "notes_on_the_results": {"notes": ["Holes: 38.2 mₑ in the ab plane and 110 along c, with a harmonic mean of 48.7. Their density-of-states mass, with all bands and valleys, is 13.8 mₑ. At the edge's own wavevector, the next band of its spin lies 2.38 eV lower. Among the states within 0.1 eV of the edge, that vertical distance falls to about 2.33 eV.", "The gap of these bands, 0.40 eV, is well under HSE06's, 1.58, so their edges may be other states than the real ones, or have other shapes.", "The magnetic cell is twice as large as the crystal's primitive cell. That folds the bands, so the next band can be the same one, brought from another wavevector."]}, "run_times": {"this_property": ["r²SCAN+rVV10 single point with band energies, 6 runs (18 atoms, 72 k-points, spin-polarised): from 12 s (bands at 26 k-points) to 53 s (bands at 320 k-points) on 16 vCPUs (AMD EPYC), summing to 3.0 min.", "BoltzTraP2, band interpolation and Boltzmann transport (18 atoms, 8 bands, 276 irreducible k-points): 3 s on 4 vCPUs (Intel Xeon).", "Together these used 48 vCPU-minutes."]}}